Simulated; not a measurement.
{"formula": "(H3O)Al(H5O2)F5·2H2O", "space_group": "Pc", "property": "effective masses", "method": {"name": "r²SCAN+rVV10 without spin–orbit coupling or phonons, as the bare bands' conductivity masses, averaged over each edge's carriers at 300 K", "program": "The DFT code and BoltzTraP2 26.3.1", "known_error": "We have no test on bands as narrow as its holes', whose masses depend strongly on the functional, and whose real carriers often hop as small polarons, while in our tests the electrons' masses of 12 semiconductors were 8% off HSE06's."}, "notes": ["A carrier's mass is the harmonic mean over directions.", "The distance to the next band is the least at one k-point, among the states within 0.1 eV of the edge.", "Coordinates of k are in the reciprocal axes of the conventional cell.", "The remaining notes are on the crystal's structure and ground state.", "The gap in r²SCAN+rVV10 is typically 20 to 30% too narrow, by our tests."], "values": {"electron_mass_mₑ": 0.54, "electron_masses_by_direction_mₑ": {"at 3° from c": 0.53, "along b": 0.54, "at 3° from the normal to the bc plane": 0.55}, "electron_density_of_states_mass_mₑ": 0.54, "effective_density_of_conduction_states_at_300_K_per_cm3": 9.9e+18, "conduction_bottom_at": "Γ", "distance_to_the_next_conduction_band_eV": 0.87, "hole_mass_mₑ": 7.2, "hole_masses_by_direction_mₑ": {"along c": 3.0, "normal to the bc plane": 17, "along b": 32}, "hole_density_of_states_mass_mₑ": 10, "effective_density_of_valence_states_at_300_K_per_cm3": 8e+20, "valence_top_at": "zone-boundary point k = (0.5, 0.5, 0)", "distance_to_the_next_valence_band_eV": 0.0}, "structure": {"cell": {"a": 7.798, "b": 3.635, "c": 13.51, "beta": 108.46}, "sites": [["Al", "2a", -0.0009, 0.017, 0.0008], ["O", "2a", 0.1544, 0.3878, 0.7855], ["O", "2a", 0.4704, 0.3087, 0.1751], ["O", "2a", 0.5001, 0.3542, 0.4966], ["O", "2a", 0.5375, 0.3173, 0.8339], ["O", "2a", 0.8506, 0.3864, 0.216], ["H", "2a", 0.1671, 0.2188, 0.7307], ["H", "2a", 0.1678, 0.2412, 0.8497], ["H", "2a", 0.3463, 0.2109, 0.1543], ["H", "2a", 0.3911, 0.2003, 0.4792], ["H", "2a", 0.4849, 0.4365, 0.1142], ["H", "2a", 0.5065, 0.4831, 0.7632], ["H", "2a", 0.5217, 0.4548, 0.8956], ["H", "2a", 0.606, 0.1915, 0.519], ["H", "2a", 0.6623, 0.2133, 0.8515], ["H", "2a", 0.8336, 0.2431, 0.1509], ["H", "2a", 0.8326, 0.2178, 0.2692], ["H", "2a", 1.003, 0.4964, 0.251], ["F", "2a", 0.1501, 0.0231, 0.1316], ["F", "2a", 0.1887, 0.0199, 0.952], ["F", "2a", 0.8067, 0.0243, 0.0477], ["F", "2a", 0.8437, 0.0244, 0.8693], ["F", "2a", 0.9975, 0.4809, 0.4997]], "relaxed_in": "r²SCAN+rVV10", "starting_structure": "a calculated one from the Materials Project"}, "ground_state": {"method": "r²SCAN+rVV10", "program": "dft", "energy_above_hull_meV_per_atom": 0, "magnetic_order": "none"}, "run_times": {"this_property": ["r²SCAN+rVV10 single point with band energies, 6 runs (46 atoms, 24 k-points): from 16 s (bands at 46 k-points) to 66 s (bands at 320 k-points) on 16 vCPUs (AMD EPYC), summing to 3.8 min.", "BoltzTraP2, band interpolation and Boltzmann transport (46 atoms, 8 bands, 601 irreducible k-points): 25 s on 4 vCPUs (AMD EPYC).", "Together these used 62 vCPU-minutes."]}}